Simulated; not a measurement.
{"formula": "Cs4HCl2F", "space_group": "P2/m", "property": "relaxed structure and formation energy", "method": {"name": "r²SCAN+rVV10", "program": "dft"}, "notes": ["A learned potential took the relaxation's first steps, and DFT finished it. No distortion of lower symmetry was looked for, except any that an order of spins or orbitals brings, so the crystal may be unstable against one.", "The hull is built from a list of measured and predicted phases of these elements, in the same method. Most of those were relaxed by a learned potential and then loosely by DFT, which in a few left the potential's cell as it was.", "A label such as Cs1 counts that element's sites, in the structure's order.", "The formation energy is relative to bcc Cs, H₂ molecules, Cl₂ molecules and F₂ molecules.", "Our list of phases has no other structure of this formula, so none was compared.", "The gap in r²SCAN+rVV10 is typically 20 to 30% too narrow, by our tests."], "values": {"formation_energy_eV_per_atom": -1.936, "energy_above_hull_meV_per_atom": 39, "cohesive_energy_eV_per_atom": 3.06, "band_gap_eV": 3.68, "gap_is_direct": false, "least_direct_gap_eV": 3.76, "density_g_per_cm3": 3.77, "volume_Å3_per_atom": 34.28, "magnetic_order": "none", "dimensions_of_bonding": 3, "is_polar": false, "nearest_neighbours_Å": {"Cs–F": 3.05, "Cs–H": 3.13, "Cs–Cl": 3.38}, "neighbours": {"Cs1": "2 F at 3.07 Å, 1 H at 3.14 Å and 3 Cl (1 at 3.38 and 2 at 3.44 Å) [CsF₂HCl₃ octahedron, angles 83 to 96°]", "Cs2": "1 F at 3.05 Å, 2 H at 3.13 Å and 3 Cl (2 at 3.39 and 1 at 3.46 Å) [CsFH₂Cl₃ octahedron, angles 84 to 95°]", "H": "6 Cs (4 at 3.13 and 2 at 3.14 Å)", "Cl1": "6 Cs (4 at 3.44 and 2 at 3.46 Å)", "Cl2": "6 Cs (2 at 3.38 and 4 at 3.39 Å)", "F": "6 Cs (2 at 3.05 and 4 at 3.07 Å)"}, "lowest_mixture_of_other_formulas": [{"formula": "CsCl", "space_group": "Pm-3m", "share_of_atoms": 0.5, "formation_energy_eV_per_atom": -2.341, "structure_is_from": "the Materials Project"}, {"formula": "CsF", "space_group": "Fm-3m", "share_of_atoms": 0.25, "formation_energy_eV_per_atom": -2.919, "structure_is_from": "the Materials Project"}, {"formula": "CsH", "space_group": "Pm-3m", "share_of_atoms": 0.25, "formation_energy_eV_per_atom": -0.3, "structure_is_from": "the Materials Project"}], "energy_above_that_mixture_meV_per_atom": 39}, "structure": {"cell": {"a": 7.907, "b": 4.56, "c": 8.045, "beta": 109.05}, "sites": [["Cs", "2m", 0.2688, 0, 0.7865], ["Cs", "2n", 0.2466, 0.5, 0.2152], ["H", "1a", 0, 0, 0], ["Cl", "1f", 0, 0.5, 0.5], ["Cl", "1g", 0.5, 0, 0.5], ["F", "1e", 0.5, 0.5, 0]], "relaxed_in": "r²SCAN+rVV10", "before_relaxation": {"source": "a calculated one from the Alexandria database", "space_group": "P2/m", "cell": {"a": 8.137, "b": 4.695, "c": 8.218, "beta": 109.2}, "sites": [["Cs", "2m", 0.2657, 0, 0.7806], ["Cs", "2n", 0.2466, 0.5, 0.2216], ["H", "1a", 0, 0, 0], ["Cl", "1f", 0, 0.5, 0.5], ["Cl", "1g", 0.5, 0, 0.5], ["F", "1e", 0.5, 0.5, 0]]}}, "notes_on_the_results": {"notes": ["The CsH in the mixture lies 7 meV per atom below a measured form, which is in space group Fm-3m (COD 9008622).", "No moments survive from a start with parallel spins.", "The band gap is indirect, from the zone-boundary point k = (0.5, 0.5, 0) to the zone-boundary point k = (0, 0, 0.5). The least direct gap lies at the zone-boundary point k = (0, 0, 0.5). Here k is in the reciprocal axes of the conventional cell."], "on_the_method": {"known_error": "On compounds with a large volume per atom in our tests, it missed measured formation enthalpies by 0.06 eV per atom and volumes by 1.7% on average. Its competing phases and elements may have used any of our builds. Put on one zero, their energies agreed within 0.13 meV per atom in nine of ten, but about one magnetic run in fifty ended in another state."}}, "run_times": {"relaxation_and_ground_state": ["The learned potential PET-MAD, first guess at the structure, which DFT may not use (8 atoms): 11 s on 4 vCPUs (AMD EPYC).", "r²SCAN+rVV10 single point, 2 runs (8 atoms): 6 s (32 k-points, spin-polarised) and 15 s (128 k-points) on 4 vCPUs.", "r²SCAN+rVV10 relaxation (8 atoms, 32 k-points, 6 steps): 7 s on 4 vCPUs (AMD EPYC).", "r²SCAN+rVV10 single point with band energies (8 atoms, 32 k-points, bands at 96 k-points): 4 s on 16 vCPUs (Intel Xeon).", "r²SCAN+rVV10 single point with band energies (8 atoms, 32 k-points, bands at 49 k-points): 16 s on 4 vCPUs (Intel Xeon).", "Together these used 4.7 vCPU-minutes."]}}